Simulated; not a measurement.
{"formula": "Ag3VO4", "space_group": "Pmn2_1", "property": "orbital make-up of the electronic states", "method": {"name": "r²SCAN, with Löwdin's projections of the states", "program": "our DFT code", "known_error": "In our tests on 61 crystals, our DFT code and VASP agreed within 0.05 eV on a centre and 1 point on a share nine times in ten, but another choice of orbitals often changes a share by 10 to 60% of itself, and typically moves a centre by 0.1 eV, or by 0.3 for an early metal's d and 0.7 for a metal's p."}, "notes": ["Our DFT code projects the states on free atoms' orbitals, made orthogonal by Löwdin's method, and our own script averages over energy, so counts and shares are approximate.", "A shell's centre is the mean energy of the middle 80% of its filled states, over all its element's atoms, and its marks are the means around their 10% and 90% points. Its count includes its share of the bonds, so a formally empty shell has one too.", "What a shell has below the lowest energy that is counted, as in the 2s bands of N, O and F, is left out, so its count can be short.", "Energies are from the valence-band top, and states are counted down to −12 eV. A shell may have gaps between its marks, so its centre is a mean and needn't be a level. Weight in a distant band can pull a mark far out, and the centre too.", "The shares of the highest filled and the lowest empty state are means over any states that are degenerate with them. Those within 0.3 eV can differ, since a flatter band nearby can outweigh that state.", "The remaining notes are on the crystal's structure and ground state.", "r²SCAN puts Cu's and Ag's filled d levels too high, so such a compound's gap is typically 0.8 to 1.5 eV too narrow, and can close."], "caution": "Some of these results are doubtful; see the notes after them.", "values": {"filled_shells": {"Ag 4d": {"electrons_per_atom": 9.8, "centre_eV": -2.38, "lower_mark_eV": -4.4, "upper_mark_eV": -1.0}, "V 3d": {"electrons_per_atom": 3.0, "centre_eV": -4.16, "lower_mark_eV": -5.4, "upper_mark_eV": -1.4}, "O 2p": {"electrons_per_atom": 4.9, "centre_eV": -3.65, "lower_mark_eV": -5.2, "upper_mark_eV": -0.9}}, "shares_within_0.3_eV_of_the_valence_band_top_percent": {"Ag 4d": 50, "O 2p": 46, "V 3d": 1, "the rest": 2}, "shares_within_0.3_eV_of_the_conduction_band_bottom_percent": {"O 2p": 10, "Ag 4d": 10, "V 3d": 4, "the rest": 76}, "shares_of_the_highest_filled_state_percent": {"Ag 4d": 49, "O 2p": 48, "V 3d": 1, "the rest": 1}, "shares_of_the_lowest_empty_state_percent": {"O 2p": 12, "Ag 4d": 12, "V 3d": 1, "the rest": 76}}, "structure": {"cell": {"a": 6.815, "b": 5.54, "c": 6.216}, "sites": [["Ag", "2a", 0, 0.1823, 0], ["Ag", "4b", 0.2081, 0.7013, 0.0076], ["V", "2a", 0, 0.8273, 0.5543], ["O", "2a", 0, 0.1245, 0.6394], ["O", "2a", 0, 0.8218, 0.2812], ["O", "4b", 0.21, 0.6838, 0.6485]], "relaxed_in": "r²SCAN", "starting_structure": "a calculated one from the Alexandria database"}, "ground_state": {"method": "r²SCAN", "program": "our DFT code", "energy_above_hull_meV_per_atom": 21, "magnetic_order": "none"}, "notes_on_the_results": {"notes": ["The rest of the states lies in shells that aren't named, such as most elements' outer s, or in no orbital, as between the atoms. At the conduction-band bottom it is so large that the named shells are a poor description. Most metals' empty p shells aren't projected on, so their neighbours' counts and shares take in part of that weight.", "The remaining notes are on the crystal's structure and ground state.", "The crystal lies 21 meV per atom above another structure of this formula, a measured one (COD 4001677) in space group C2/c."]}, "run_times": {"this_property": ["Our DFT code, r²SCAN single point with density of states (16 atoms, 80 k-points, 720-point k-mesh for the density of states): 42 s on 16 vCPUs (AMD EPYC)."]}}